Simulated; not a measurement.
{"material": "amorphous GeO₂ on 4H-SiC", "family": "amorphous insulators on GaN and silicon carbide", "design": {"channel": "4H-SiC", "host": "Ge", "guest": null, "share": 0.3, "nitrogen": 0}, "what": "one periodic stack of amorphous GeO₂ and 4H-SiC(0001), with two interfaces", "formula": "C120Ge35H24O82Si120", "method": "Quenched from the melt with the learned potential PET-MAD, and partly relaxed in r²SCAN with the channel's inner planes held. The barriers use this stack's line-up, HSE06 edges for the channel, and dielectric-dependent PBE0 edges for the vibrating glass. The channel is two mirrored halves, whose backs are capped with hydrogen and face each other across a gap.", "check_against_measurements": {"summary": "Barriers for holes were compared with 18 photoemission values from three groups, mostly of simple oxides on GaN. A change of insulator within one group's values was 0.63 eV off, against 1.03 eV for predicting no change, but among the metal oxides alone it was hardly better than predicting no change. Barriers for electrons failed the same check (1.6 eV off, no better than no change), and oxynitrides, the interface's own dipole and the other properties are unchecked.", "properties": {"barrier for holes": {"bar": "missed, with an error in a change of 0.63 eV, where 0.5 was allowed and predicting no change gives 1.03", "least_change_taken_as_resolved": "0.65 eV"}}, "failed": {"barrier for electrons": "an error in a change of 1.63 eV, against a bar of 0.50 and 1.60 for predicting no change"}}, "known_limit": "Against 12 measured cases on GaN and SiC, ten of this method's conduction edges were within about 0.8 eV, as often high as low. MgO's was about 3 eV too low, and that of an oxide of Al and Ti 1.5 eV too high. So a change in the barrier for electrons between insulators was no better than predicting none.", "caveats": ["By our own rule, a cell is partly crystallised if its cations' strongest Bragg peak is over half a perfect crystal's. Glassy ones have 0.15 to 0.4 of it, and some lie between.", "The hybrid's gaps of these glasses can miss those of real films by about 2 eV either way. Silica's is 9.9 eV against a measured 8.9 (Afanas'ev and Stesmans, 2000), and MgO's barriers on GaN are 2.3 eV for holes and 0.1 for electrons, against a measured 1.2 and 2.8 (Supardan and colleagues, 2019)."], "quench_ps": 13.8, "partly_crystallised": false, "strongest_bragg_peak_of_the_cations": 0.336, "barriers_ev": {"electrons": 0.131, "holes": 3.377}, "r2scan_gap_at_one_k_point_ev": 2.227, "largest_force_left_ev_angstrom": 0.054, "structure_from_learned_potential": {"lattice_angstrom": [[9.228, 5.328, 0.0], [-9.228, 5.328, 0.0], [0.0, 0.0, 47.152]], "sites_fractional": [["Si", 0.9996, 0.5027, 0.5807], ["Si", 0.1625, 0.8374, 0.5819], ["Si", 0.9983, 0.9956, 0.582], ["Si", 0.1653, 0.3359, 0.5805], ["Si", 0.3369, 0.6716, 0.5791], ["Si", 0.3313, 0.1707, 0.583], ["Si", 0.4966, 0.5047, 0.5824], ["Si", 0.6711, 0.8377, 0.5791], ["Si", 0.4995, 0.0012, 0.5812], ["Si", 0.6666, 0.3367, 0.5815], ["Si", 0.834, 0.6671, 0.5802], ["Si", 0.8336, 0.1737, 0.583], ["C", 0.1679, 0.6707, 0.5687], ["C", 0.3333, 0.004, 0.5692], ["C", 0.1651, 0.1675, 0.5687], ["C", 0.3322, 0.5025, 0.5672], ["C", 0.5019, 0.8373, 0.5666], ["C", 0.4987, 0.3372, 0.5695], ["C", 0.6652, 0.6668, 0.568], ["C", 0.8365, 0.0073, 0.5686], ["C", 0.6655, 0.1684, 0.5685], ["C", 0.8325, 0.5001, 0.567], ["C", 0.9983, 0.8331, 0.5663], ["C", 0.9993, 0.3354, 0.5678], ["Si", 0.1664, 0.6674, 0.5281], ["Si", 0.3332, 0.0011, 0.5285], ["Si", 0.1663, 0.1663, 0.5284], ["Si", 0.3333, 0.5003, 0.5275], ["Si", 0.5003, 0.8342, 0.5272], ["Si", 0.4997, 0.3341, 0.5286], ["Si", 0.6662, 0.6661, 0.5279], ["Si", 0.8345, 0.0021, 0.5282], ["Si", 0.6666, 0.1668, 0.5282], ["Si", 0.8331, 0.4998, 0.5276], ["Si", 0.9998, 0.8333, 0.5274], ["Si", 0.9994, 0.3331, 0.5279], ["C", 0.1667, 0.5, 0.5146], ["C", 0.3333, 0.8333, 0.5146], ["C", 0.1667, 1.0, 0.5146], ["C", 0.3333, 0.3333, 0.5146], ["C", 0.5, 0.6667, 0.5146], ["C", 0.5, 0.1667, 0.5146], ["C", 0.6667, 0.5, 0.5146], ["C", 0.8333, 0.8333, 0.5146], ["C", 0.6667, 1.0, 0.5146], ["C", 0.8333, 0.3333, 0.5146], ["C", 0.0, 0.6667, 0.5146], ["C", 0.0, 0.1667, 0.5146], ["Si", 0.1667, 0.5, 0.4744], ["Si", 0.3333, 0.8333, 0.4744], ["Si", 0.1667, 1.0, 0.4744], ["Si", 0.3333, 0.3333, 0.4744], ["Si", 0.5, 0.6667, 0.4744], ["Si", 0.5, 0.1667, 0.4744], ["Si", 0.6667, 0.5, 0.4744], ["Si", 0.8333, 0.8333, 0.4744], ["Si", 0.6667, 1.0, 0.4744], ["Si", 0.8333, 0.3333, 0.4744], ["Si", 0.0, 0.6667, 0.4744], ["Si", 0.0, 0.1667, 0.4744], ["C", 0.1667, 0.6667, 0.461], ["C", 0.3333, 0.0, 0.461], ["C", 0.1667, 0.1667, 0.461], ["C", 0.3333, 0.5, 0.461], ["C", 0.5, 0.8333, 0.461], ["C", 0.5, 0.3333, 0.461], ["C", 0.6667, 0.6667, 0.461], ["C", 0.8333, 0.0, 0.461], ["C", 0.6667, 0.1667, 0.461], ["C", 0.8333, 0.5, 0.461], ["C", 0.0, 0.8333, 0.461], ["C", 0.0, 0.3333, 0.461], ["Si", 0.1667, 0.6667, 0.421], ["Si", 0.3333, 0.0, 0.421], ["Si", 0.1667, 0.1667, 0.421], ["Si", 0.3333, 0.5, 0.421], ["Si", 0.5, 0.8333, 0.421], ["Si", 0.5, 0.3333, 0.421], ["Si", 0.6667, 0.6667, 0.421], ["Si", 0.8333, 0.0, 0.421], ["Si", 0.6667, 0.1667, 0.421], ["Si", 0.8333, 0.5, 0.421], ["Si", 0.0, 0.8333, 0.421], ["Si", 0.0, 0.3333, 0.421], ["C", 1.0, 0.5, 0.4078], ["C", 0.1667, 0.8333, 0.4078], ["C", 0.0, 0.0, 0.4078], ["C", 0.1667, 0.3333, 0.4078], ["C", 0.3333, 0.6667, 0.4078], ["C", 0.3333, 0.1667, 0.4078], ["C", 0.5, 0.5, 0.4078], ["C", 0.6667, 0.8333, 0.4078], ["C", 0.5, 1.0, 0.4078], ["C", 0.6667, 0.3333, 0.4078], ["C", 0.8333, 0.6667, 0.4078], ["C", 0.8333, 0.1667, 0.4078], ["Si", 1.0, 0.5, 0.3676], ["Si", 0.1667, 0.8333, 0.3676], ["Si", 0.0, 0.0, 0.3676], ["Si", 0.1667, 0.3333, 0.3676], ["Si", 0.3333, 0.6667, 0.3676], ["Si", 0.3333, 0.1667, 0.3676], ["Si", 0.5, 0.5, 0.3676], ["Si", 0.6667, 0.8333, 0.3676], ["Si", 0.5, 1.0, 0.3676], ["Si", 0.6667, 0.3333, 0.3676], ["Si", 0.8333, 0.6667, 0.3676], ["Si", 0.8333, 0.1667, 0.3676], ["C", 0.1667, 0.6667, 0.3542], ["C", 0.3333, 0.0, 0.3542], ["C", 0.1667, 0.1667, 0.3542], ["C", 0.3333, 0.5, 0.3542], ["C", 0.5, 0.8333, 0.3542], ["C", 0.5, 0.3333, 0.3542], ["C", 0.6667, 0.6667, 0.3542], ["C", 0.8333, 0.0, 0.3542], ["C", 0.6667, 0.1667, 0.3542], ["C", 0.8333, 0.5, 0.3542], ["C", 0.0, 0.8333, 0.3542], ["C", 0.0, 0.3333, 0.3542], ["H", 0.1667, 0.6667, 0.3315], ["H", 0.3333, 0.0, 0.3315], ["H", 0.1667, 0.1667, 0.3315], ["H", 0.3333, 0.5, 0.3315], ["H", 0.5, 0.8333, 0.3315], ["H", 0.5, 0.3333, 0.3315], ["H", 0.6667, 0.6667, 0.3315], ["H", 0.8333, 0.0, 0.3315], ["H", 0.6667, 0.1667, 0.3315], ["H", 0.8333, 0.5, 0.3315], ["H", 0.0, 0.8333, 0.3315], ["H", 0.0, 0.3333, 0.3315], ["Si", 0.0002, 0.5099, 0.9981], ["Si", 0.1704, 0.8437, 1.0], ["Si", 0.0008, 0.9995, 0.0007], ["Si", 0.1639, 0.3331, 0.002], ["Si", 0.332, 0.6642, 0.9986], ["Si", 0.336, 0.172, 0.002], ["Si", 0.4973, 0.5017, 0.9996], ["Si", 0.6728, 0.8433, 0.9973], ["Si", 0.5006, 0.0066, 0.0], ["Si", 0.6696, 0.3384, 0.0032], ["Si", 0.8319, 0.6664, 0.9996], ["Si", 0.8328, 0.1711, 0.0004], ["C", 0.1694, 0.6729, 0.0118], ["C", 0.3356, 0.0048, 0.0145], ["C", 0.1661, 0.1667, 0.014], ["C", 0.3324, 0.5012, 0.0142], ["C", 0.5008, 0.836, 0.0107], ["C", 0.5014, 0.3391, 0.0146], ["C", 0.6663, 0.6716, 0.0113], ["C", 0.8358, 0.0045, 0.0131], ["C", 0.6668, 0.1685, 0.0146], ["C", 0.836, 0.5048, 0.0141], ["C", 0.9992, 0.833, 0.0136], ["C", 0.9987, 0.3401, 0.0126], ["Si", 0.1671, 0.6676, 0.0526], ["Si", 0.3338, 0.0005, 0.0538], ["Si", 0.1664, 0.1663, 0.0538], ["Si", 0.3335, 0.5005, 0.0537], ["Si", 0.5002, 0.8336, 0.0523], ["Si", 0.5, 0.3346, 0.054], ["Si", 0.6666, 0.6679, 0.0525], ["Si", 0.8334, 0.0003, 0.0532], ["Si", 0.6665, 0.1664, 0.0539], ["Si", 0.8345, 0.5012, 0.0537], ["Si", 0.9997, 0.8329, 0.0534], ["Si", 0.9994, 0.3351, 0.0531], ["C", 0.1667, 0.5, 0.0666], ["C", 0.3333, 0.8333, 0.0666], ["C", 0.1667, 1.0, 0.0666], ["C", 0.3333, 0.3333, 0.0666], ["C", 0.5, 0.6667, 0.0666], ["C", 0.5, 0.1667, 0.0666], ["C", 0.6667, 0.5, 0.0666], ["C", 0.8333, 0.8333, 0.0666], ["C", 0.6667, 1.0, 0.0666], ["C", 0.8333, 0.3333, 0.0666], ["C", 0.0, 0.6667, 0.0666], ["C", 0.0, 0.1667, 0.0666], ["Si", 0.1667, 0.5, 0.1068], ["Si", 0.3333, 0.8333, 0.1068], ["Si", 0.1667, 1.0, 0.1068], ["Si", 0.3333, 0.3333, 0.1068], ["Si", 0.5, 0.6667, 0.1068], ["Si", 0.5, 0.1667, 0.1068], ["Si", 0.6667, 0.5, 0.1068], ["Si", 0.8333, 0.8333, 0.1068], ["Si", 0.6667, 1.0, 0.1068], ["Si", 0.8333, 0.3333, 0.1068], ["Si", 0.0, 0.6667, 0.1068], ["Si", 0.0, 0.1667, 0.1068], ["C", 0.1667, 0.6667, 0.1202], ["C", 0.3333, 0.0, 0.1202], ["C", 0.1667, 0.1667, 0.1202], ["C", 0.3333, 0.5, 0.1202], ["C", 0.5, 0.8333, 0.1202], ["C", 0.5, 0.3333, 0.1202], ["C", 0.6667, 0.6667, 0.1202], ["C", 0.8333, 0.0, 0.1202], ["C", 0.6667, 0.1667, 0.1202], ["C", 0.8333, 0.5, 0.1202], ["C", 0.0, 0.8333, 0.1202], ["C", 0.0, 0.3333, 0.1202], ["Si", 0.1667, 0.6667, 0.1602], ["Si", 0.3333, 0.0, 0.1602], ["Si", 0.1667, 0.1667, 0.1602], ["Si", 0.3333, 0.5, 0.1602], ["Si", 0.5, 0.8333, 0.1602], ["Si", 0.5, 0.3333, 0.1602], ["Si", 0.6667, 0.6667, 0.1602], ["Si", 0.8333, 0.0, 0.1602], ["Si", 0.6667, 0.1667, 0.1602], ["Si", 0.8333, 0.5, 0.1602], ["Si", 0.0, 0.8333, 0.1602], ["Si", 0.0, 0.3333, 0.1602], ["C", 1.0, 0.5, 0.1734], ["C", 0.1667, 0.8333, 0.1734], ["C", 0.0, 0.0, 0.1734], ["C", 0.1667, 0.3333, 0.1734], ["C", 0.3333, 0.6667, 0.1734], ["C", 0.3333, 0.1667, 0.1734], ["C", 0.5, 0.5, 0.1734], ["C", 0.6667, 0.8333, 0.1734], ["C", 0.5, 1.0, 0.1734], ["C", 0.6667, 0.3333, 0.1734], ["C", 0.8333, 0.6667, 0.1734], ["C", 0.8333, 0.1667, 0.1734], ["Si", 1.0, 0.5, 0.2136], ["Si", 0.1667, 0.8333, 0.2136], ["Si", 0.0, 0.0, 0.2136], ["Si", 0.1667, 0.3333, 0.2136], ["Si", 0.3333, 0.6667, 0.2136], ["Si", 0.3333, 0.1667, 0.2136], ["Si", 0.5, 0.5, 0.2136], ["Si", 0.6667, 0.8333, 0.2136], ["Si", 0.5, 1.0, 0.2136], ["Si", 0.6667, 0.3333, 0.2136], ["Si", 0.8333, 0.6667, 0.2136], ["Si", 0.8333, 0.1667, 0.2136], ["C", 0.1667, 0.6667, 0.227], ["C", 0.3333, 0.0, 0.227], ["C", 0.1667, 0.1667, 0.227], ["C", 0.3333, 0.5, 0.227], ["C", 0.5, 0.8333, 0.227], ["C", 0.5, 0.3333, 0.227], ["C", 0.6667, 0.6667, 0.227], ["C", 0.8333, 0.0, 0.227], ["C", 0.6667, 0.1667, 0.227], ["C", 0.8333, 0.5, 0.227], ["C", 0.0, 0.8333, 0.227], ["C", 0.0, 0.3333, 0.227], ["H", 0.1667, 0.6667, 0.2497], ["H", 0.3333, 0.0, 0.2497], ["H", 0.1667, 0.1667, 0.2497], ["H", 0.3333, 0.5, 0.2497], ["H", 0.5, 0.8333, 0.2497], ["H", 0.5, 0.3333, 0.2497], ["H", 0.6667, 0.6667, 0.2497], ["H", 0.8333, 0.0, 0.2497], ["H", 0.6667, 0.1667, 0.2497], ["H", 0.8333, 0.5, 0.2497], ["H", 0.0, 0.8333, 0.2497], ["H", 0.0, 0.3333, 0.2497], ["Ge", 0.2975, 0.1865, 0.6532], ["O", 0.8393, 0.4052, 0.6678], ["O", 0.5345, 0.5978, 0.872], ["O", 0.3334, 0.1831, 0.6177], ["Ge", 0.9953, 0.6023, 0.8222], ["O", 0.0789, 0.5743, 0.704], ["O", 0.3534, 0.9811, 0.7839], ["Ge", 0.8164, 0.4546, 0.8762], ["Ge", 0.3755, 0.4341, 0.7012], ["O", 0.2042, 0.3923, 0.7718], ["O", 0.1789, 0.8713, 0.9656], ["O", 0.9226, 0.3619, 0.7665], ["O", 0.6116, 0.0872, 0.6821], ["O", 0.3304, 0.3675, 0.6638], ["O", 0.7095, 0.5097, 0.8588], ["O", 0.4027, 0.261, 0.876], ["Ge", 0.4301, 0.0211, 0.6911], ["O", 0.1833, 0.0896, 0.9189], ["O", 0.9781, 0.5287, 0.8568], ["O", 0.825, 0.171, 0.9658], ["O", 0.697, 0.266, 0.8733], ["O", 0.1282, 0.0731, 0.6656], ["O", 0.4978, 0.9807, 0.6165], ["O", 0.412, 0.1526, 0.6731], ["O", 0.5499, 0.4627, 0.701], ["O", 0.3506, 0.1776, 0.9673], ["Ge", 0.6821, 0.559, 0.7272], ["O", 0.8264, 0.655, 0.965], ["Ge", 0.5646, 0.7907, 0.7474], ["O", 0.126, 0.5925, 0.8007], ["O", 0.2509, 0.547, 0.8558], ["O", 0.2562, 0.2877, 0.7219], ["O", 0.1658, 0.3297, 0.9676], ["Ge", 0.836, 0.3584, 0.6323], ["Ge", 0.5237, 0.8414, 0.6296], ["O", 0.3613, 0.5894, 0.7068], ["Ge", 0.3239, 0.8986, 0.7512], ["O", 0.5458, 0.2675, 0.9206], ["Ge", 0.5105, 0.9117, 0.8943], ["O", 0.5888, 0.6372, 0.745], ["O", 0.6999, 0.441, 0.7496], ["Ge", 0.6941, 0.6607, 0.8527], ["O", 0.833, 0.1986, 0.618], ["Ge", 0.9388, 0.5807, 0.6843], ["O", 0.149, 0.0346, 0.8546], ["O", 0.6364, 0.2172, 0.7844], ["O", 0.2572, 0.3977, 0.9166], ["Ge", 0.1175, 0.21, 0.9105], ["O", 0.854, 0.8124, 0.8654], ["O", 0.6671, 0.3377, 0.9689], ["Ge", 0.9917, 0.9002, 0.8399], ["Ge", 0.3151, 0.4875, 0.6347], ["Ge", 0.0335, 0.9143, 0.7485], ["O", 0.3972, 0.7276, 0.9056], ["Ge", 0.9594, 0.9783, 0.6814], ["O", 0.6597, 0.8761, 0.7785], ["Ge", 0.924, 0.6108, 0.9403], ["O", 0.6931, 0.8696, 0.9624], ["O", 0.9911, 0.4969, 0.6152], ["O", 0.082, 0.2409, 0.8756], ["O", 0.3902, 0.7759, 0.749], ["O", 0.8677, 0.8237, 0.6615], ["Ge", 0.78, 0.8282, 0.7935], ["O", 0.4755, 0.5091, 0.6174], ["Ge", 0.3077, 0.1914, 0.8447], ["Ge", 0.2498, 0.6452, 0.6887], ["O", 0.4349, 0.1705, 0.8259], ["O", 0.4759, 0.4919, 0.9647], ["Ge", 0.3142, 0.4751, 0.9502], ["O", 0.9162, 0.9644, 0.8145], ["O", 0.3645, 0.68, 0.6149], ["O", 0.9819, 0.9575, 0.717], ["O", 0.6699, 0.8423, 0.6136], ["O", 0.6648, 0.906, 0.72], ["Ge", 0.0711, 0.4134, 0.7892], ["O", 0.0098, 0.7795, 0.9219], ["O", 0.9361, 0.0982, 0.9206], ["O", 0.416, 0.0439, 0.7273], ["O", 0.8279, 0.5073, 0.8047], ["O", 0.0349, 0.7151, 0.66], ["O", 0.6574, 0.0184, 0.9159], ["O", 0.8612, 0.0698, 0.6782], ["O", 0.6776, 0.3406, 0.6162], ["Ge", 0.4564, 0.1678, 0.7894], ["O", 0.1165, 0.0803, 0.7671], ["Ge", 0.0958, 0.9401, 0.9419], ["O", 0.424, 0.0115, 0.8889], ["Ge", 0.9796, 0.807, 0.6344], ["O", 0.8747, 0.791, 0.7667], ["O", 0.2263, 0.5459, 0.6576], ["Ge", 0.4156, 0.664, 0.8715], ["O", 0.3223, 0.6348, 0.9639], ["O", 0.504, 0.0311, 0.9652], ["O", 0.6741, 0.6813, 0.8163], ["O", 0.5567, 0.8187, 0.6645], ["O", 0.3251, 0.8336, 0.6841], ["Ge", 0.6781, 0.9696, 0.686], ["Ge", 0.1569, 0.3618, 0.8474], ["O", 0.1484, 0.8434, 0.6158], ["Ge", 0.2429, 0.2604, 0.7591], ["O", 0.5255, 0.848, 0.86], ["Ge", 0.5204, 0.2007, 0.8863], ["O", 0.8492, 0.4876, 0.9127], ["O", 0.1378, 0.8286, 0.7443], ["O", 0.407, 0.284, 0.7723], ["O", 0.1733, 0.3496, 0.6154], ["O", 0.8442, 0.6343, 0.7078], ["O", 0.0216, 0.3217, 0.8221], ["O", 0.9984, 0.5316, 0.9634], ["O", 0.2764, 0.321, 0.8293], ["Ge", 0.7815, 0.0311, 0.9414], ["O", 0.0414, 0.7831, 0.8237], ["Ge", 0.778, 0.3894, 0.7759], ["Ge", 0.5127, 0.194, 0.9532], ["O", 0.9926, 0.9703, 0.6156], ["O", 0.8392, 0.6646, 0.6144], ["O", 0.0003, 0.9902, 0.966]]}, "structure_after_r2scan": {"lattice_angstrom": [[9.228, 5.328, 0.0], [-9.228, 5.328, 0.0], [0.0, 0.0, 47.152]], "sites_fractional": [["Si", 0.9995, 0.4993, 0.5805], ["Si", 0.1625, 0.8336, 0.5819], ["Si", 0.9978, 0.9917, 0.5822], ["Si", 0.1647, 0.3311, 0.5802], ["Si", 0.3359, 0.6672, 0.5793], ["Si", 0.3311, 0.1658, 0.5824], ["Si", 0.4971, 0.5005, 0.5819], ["Si", 0.6711, 0.8343, 0.5791], ["Si", 0.4993, 0.9974, 0.5811], ["Si", 0.6663, 0.333, 0.5811], ["Si", 0.8337, 0.6632, 0.58], ["Si", 0.833, 0.1694, 0.5825], ["C", 0.1678, 0.6677, 0.5688], ["C", 0.3331, 0.0001, 0.5691], ["C", 0.1647, 0.1634, 0.5687], ["C", 0.3319, 0.4987, 0.5673], ["C", 0.5014, 0.8334, 0.5667], ["C", 0.4985, 0.3334, 0.5693], ["C", 0.6654, 0.6638, 0.5679], ["C", 0.8365, 0.0037, 0.5686], ["C", 0.6648, 0.1649, 0.5683], ["C", 0.8323, 0.497, 0.5669], ["C", 0.9983, 0.8301, 0.5664], ["C", 0.9994, 0.3323, 0.5677], ["Si", 0.1665, 0.6668, 0.528], ["Si", 0.3332, 0.0002, 0.5284], ["Si", 0.1659, 0.1654, 0.5283], ["Si", 0.3332, 0.4997, 0.5275], ["Si", 0.5002, 0.8336, 0.5272], ["Si", 0.4998, 0.3334, 0.5284], ["Si", 0.6662, 0.6655, 0.5278], ["Si", 0.8346, 0.0015, 0.5282], ["Si", 0.6664, 0.1661, 0.5281], ["Si", 0.8331, 0.4994, 0.5275], ["Si", 0.9998, 0.8328, 0.5275], ["Si", 0.9994, 0.3326, 0.5278], ["C", 0.1667, 0.5, 0.5146], ["C", 0.3333, 0.8333, 0.5146], ["C", 0.1667, 1.0, 0.5146], ["C", 0.3333, 0.3333, 0.5146], ["C", 0.5, 0.6667, 0.5146], ["C", 0.5, 0.1667, 0.5146], ["C", 0.6667, 0.5, 0.5146], ["C", 0.8333, 0.8333, 0.5146], ["C", 0.6667, 1.0, 0.5146], ["C", 0.8333, 0.3333, 0.5146], ["C", 0.0, 0.6667, 0.5146], ["C", 0.0, 0.1667, 0.5146], ["Si", 0.1667, 0.5, 0.4744], ["Si", 0.3333, 0.8333, 0.4744], ["Si", 0.1667, 1.0, 0.4744], ["Si", 0.3333, 0.3333, 0.4744], ["Si", 0.5, 0.6667, 0.4744], ["Si", 0.5, 0.1667, 0.4744], ["Si", 0.6667, 0.5, 0.4744], ["Si", 0.8333, 0.8333, 0.4744], ["Si", 0.6667, 1.0, 0.4744], ["Si", 0.8333, 0.3333, 0.4744], ["Si", 0.0, 0.6667, 0.4744], ["Si", 0.0, 0.1667, 0.4744], ["C", 0.1667, 0.6667, 0.461], ["C", 0.3333, 0.0, 0.461], ["C", 0.1667, 0.1667, 0.461], ["C", 0.3333, 0.5, 0.461], ["C", 0.5, 0.8333, 0.461], ["C", 0.5, 0.3333, 0.461], ["C", 0.6667, 0.6667, 0.461], ["C", 0.8333, 0.0, 0.461], ["C", 0.6667, 0.1667, 0.461], ["C", 0.8333, 0.5, 0.461], ["C", 0.0, 0.8333, 0.461], ["C", 0.0, 0.3333, 0.461], ["Si", 0.1667, 0.6667, 0.421], ["Si", 0.3333, 0.0, 0.421], ["Si", 0.1667, 0.1667, 0.421], ["Si", 0.3333, 0.5, 0.421], ["Si", 0.5, 0.8333, 0.421], ["Si", 0.5, 0.3333, 0.421], ["Si", 0.6667, 0.6667, 0.421], ["Si", 0.8333, 0.0, 0.421], ["Si", 0.6667, 0.1667, 0.421], ["Si", 0.8333, 0.5, 0.421], ["Si", 0.0, 0.8333, 0.421], ["Si", 0.0, 0.3333, 0.421], ["C", 1.0, 0.5, 0.4078], ["C", 0.1667, 0.8333, 0.4078], ["C", 0.0, 0.0, 0.4078], ["C", 0.1667, 0.3333, 0.4078], ["C", 0.3333, 0.6667, 0.4078], ["C", 0.3333, 0.1667, 0.4078], ["C", 0.5, 0.5, 0.4078], ["C", 0.6667, 0.8333, 0.4078], ["C", 0.5, 1.0, 0.4078], ["C", 0.6667, 0.3333, 0.4078], ["C", 0.8333, 0.6667, 0.4078], ["C", 0.8333, 0.1667, 0.4078], ["Si", 1.0, 0.5, 0.3676], ["Si", 0.1667, 0.8333, 0.3676], ["Si", 0.0, 0.0, 0.3676], ["Si", 0.1667, 0.3333, 0.3676], ["Si", 0.3333, 0.6667, 0.3676], ["Si", 0.3333, 0.1667, 0.3676], ["Si", 0.5, 0.5, 0.3676], ["Si", 0.6667, 0.8333, 0.3676], ["Si", 0.5, 1.0, 0.3676], ["Si", 0.6667, 0.3333, 0.3676], ["Si", 0.8333, 0.6667, 0.3676], ["Si", 0.8333, 0.1667, 0.3676], ["C", 0.1667, 0.6667, 0.3542], ["C", 0.3333, 0.0, 0.3542], ["C", 0.1667, 0.1667, 0.3542], ["C", 0.3333, 0.5, 0.3542], ["C", 0.5, 0.8333, 0.3542], ["C", 0.5, 0.3333, 0.3542], ["C", 0.6667, 0.6667, 0.3542], ["C", 0.8333, 0.0, 0.3542], ["C", 0.6667, 0.1667, 0.3542], ["C", 0.8333, 0.5, 0.3542], ["C", 0.0, 0.8333, 0.3542], ["C", 0.0, 0.3333, 0.3542], ["H", 0.1667, 0.6667, 0.3315], ["H", 0.3333, 0.0, 0.3315], ["H", 0.1667, 0.1667, 0.3315], ["H", 0.3333, 0.5, 0.3315], ["H", 0.5, 0.8333, 0.3315], ["H", 0.5, 0.3333, 0.3315], ["H", 0.6667, 0.6667, 0.3315], ["H", 0.8333, 0.0, 0.3315], ["H", 0.6667, 0.1667, 0.3315], ["H", 0.8333, 0.5, 0.3315], ["H", 0.0, 0.8333, 0.3315], ["H", 0.0, 0.3333, 0.3315], ["Si", 0.9993, 0.5053, 0.9985], ["Si", 0.1697, 0.8394, 0.0004], ["Si", 0.0, 0.9963, 0.0006], ["Si", 0.1631, 0.3305, 0.0017], ["Si", 0.3311, 0.6613, 0.9986], ["Si", 0.3353, 0.169, 0.0019], ["Si", 0.4964, 0.4987, 0.9996], ["Si", 0.6725, 0.8389, 0.9979], ["Si", 0.4999, 0.0027, 0.0003], ["Si", 0.6687, 0.3356, 0.0029], ["Si", 0.8309, 0.6625, 0.9996], ["Si", 0.8314, 0.1672, 0.0004], ["C", 0.1686, 0.6695, 0.0119], ["C", 0.3348, 0.0018, 0.0145], ["C", 0.1654, 0.1644, 0.0136], ["C", 0.3315, 0.4985, 0.0141], ["C", 0.5003, 0.8328, 0.0108], ["C", 0.5008, 0.3366, 0.0144], ["C", 0.6657, 0.668, 0.0115], ["C", 0.8357, 0.0018, 0.0132], ["C", 0.6664, 0.1663, 0.0145], ["C", 0.835, 0.5015, 0.0141], ["C", 0.9983, 0.83, 0.0134], ["C", 0.9979, 0.3363, 0.0125], ["Si", 0.167, 0.667, 0.0527], ["Si", 0.3337, 0.0001, 0.0539], ["Si", 0.1663, 0.1659, 0.0537], ["Si", 0.3332, 0.4999, 0.0535], ["Si", 0.5, 0.833, 0.0524], ["Si", 0.4999, 0.3342, 0.0539], ["Si", 0.6664, 0.667, 0.0526], ["Si", 0.8336, 0.0, 0.0532], ["Si", 0.6665, 0.1662, 0.0539], ["Si", 0.8342, 0.5005, 0.0537], ["Si", 0.9994, 0.8323, 0.0534], ["Si", 0.9992, 0.3343, 0.0531], ["C", 0.1667, 0.5, 0.0666], ["C", 0.3333, 0.8333, 0.0666], ["C", 0.1667, 1.0, 0.0666], ["C", 0.3333, 0.3333, 0.0666], ["C", 0.5, 0.6667, 0.0666], ["C", 0.5, 0.1667, 0.0666], ["C", 0.6667, 0.5, 0.0666], ["C", 0.8333, 0.8333, 0.0666], ["C", 0.6667, 1.0, 0.0666], ["C", 0.8333, 0.3333, 0.0666], ["C", 0.0, 0.6667, 0.0666], ["C", 0.0, 0.1667, 0.0666], ["Si", 0.1667, 0.5, 0.1068], ["Si", 0.3333, 0.8333, 0.1068], ["Si", 0.1667, 1.0, 0.1068], ["Si", 0.3333, 0.3333, 0.1068], ["Si", 0.5, 0.6667, 0.1068], ["Si", 0.5, 0.1667, 0.1068], ["Si", 0.6667, 0.5, 0.1068], ["Si", 0.8333, 0.8333, 0.1068], ["Si", 0.6667, 1.0, 0.1068], ["Si", 0.8333, 0.3333, 0.1068], ["Si", 0.0, 0.6667, 0.1068], ["Si", 0.0, 0.1667, 0.1068], ["C", 0.1667, 0.6667, 0.1202], ["C", 0.3333, 0.0, 0.1202], ["C", 0.1667, 0.1667, 0.1202], ["C", 0.3333, 0.5, 0.1202], ["C", 0.5, 0.8333, 0.1202], ["C", 0.5, 0.3333, 0.1202], ["C", 0.6667, 0.6667, 0.1202], ["C", 0.8333, 0.0, 0.1202], ["C", 0.6667, 0.1667, 0.1202], ["C", 0.8333, 0.5, 0.1202], ["C", 0.0, 0.8333, 0.1202], ["C", 0.0, 0.3333, 0.1202], ["Si", 0.1667, 0.6667, 0.1602], ["Si", 0.3333, 0.0, 0.1602], ["Si", 0.1667, 0.1667, 0.1602], ["Si", 0.3333, 0.5, 0.1602], ["Si", 0.5, 0.8333, 0.1602], ["Si", 0.5, 0.3333, 0.1602], ["Si", 0.6667, 0.6667, 0.1602], ["Si", 0.8333, 0.0, 0.1602], ["Si", 0.6667, 0.1667, 0.1602], ["Si", 0.8333, 0.5, 0.1602], ["Si", 0.0, 0.8333, 0.1602], ["Si", 0.0, 0.3333, 0.1602], ["C", 1.0, 0.5, 0.1734], ["C", 0.1667, 0.8333, 0.1734], ["C", 0.0, 0.0, 0.1734], ["C", 0.1667, 0.3333, 0.1734], ["C", 0.3333, 0.6667, 0.1734], ["C", 0.3333, 0.1667, 0.1734], ["C", 0.5, 0.5, 0.1734], ["C", 0.6667, 0.8333, 0.1734], ["C", 0.5, 1.0, 0.1734], ["C", 0.6667, 0.3333, 0.1734], ["C", 0.8333, 0.6667, 0.1734], ["C", 0.8333, 0.1667, 0.1734], ["Si", 1.0, 0.5, 0.2136], ["Si", 0.1667, 0.8333, 0.2136], ["Si", 0.0, 0.0, 0.2136], ["Si", 0.1667, 0.3333, 0.2136], ["Si", 0.3333, 0.6667, 0.2136], ["Si", 0.3333, 0.1667, 0.2136], ["Si", 0.5, 0.5, 0.2136], ["Si", 0.6667, 0.8333, 0.2136], ["Si", 0.5, 1.0, 0.2136], ["Si", 0.6667, 0.3333, 0.2136], ["Si", 0.8333, 0.6667, 0.2136], ["Si", 0.8333, 0.1667, 0.2136], ["C", 0.1667, 0.6667, 0.227], ["C", 0.3333, 0.0, 0.227], ["C", 0.1667, 0.1667, 0.227], ["C", 0.3333, 0.5, 0.227], ["C", 0.5, 0.8333, 0.227], ["C", 0.5, 0.3333, 0.227], ["C", 0.6667, 0.6667, 0.227], ["C", 0.8333, 0.0, 0.227], ["C", 0.6667, 0.1667, 0.227], ["C", 0.8333, 0.5, 0.227], ["C", 0.0, 0.8333, 0.227], ["C", 0.0, 0.3333, 0.227], ["H", 0.1667, 0.6667, 0.2497], ["H", 0.3333, 0.0, 0.2497], ["H", 0.1667, 0.1667, 0.2497], ["H", 0.3333, 0.5, 0.2497], ["H", 0.5, 0.8333, 0.2497], ["H", 0.5, 0.3333, 0.2497], ["H", 0.6667, 0.6667, 0.2497], ["H", 0.8333, 0.0, 0.2497], ["H", 0.6667, 0.1667, 0.2497], ["H", 0.8333, 0.5, 0.2497], ["H", 0.0, 0.8333, 0.2497], ["H", 0.0, 0.3333, 0.2497], ["Ge", 0.298, 0.1576, 0.6528], ["O", 0.8375, 0.3909, 0.6671], ["O", 0.5356, 0.5601, 0.8718], ["O", 0.3341, 0.174, 0.6173], ["Ge", 0.9865, 0.5515, 0.8213], ["O", 0.0766, 0.5465, 0.7029], ["O", 0.347, 0.9333, 0.784], ["Ge", 0.8145, 0.421, 0.8768], ["Ge", 0.3747, 0.3988, 0.7011], ["O", 0.1987, 0.3437, 0.771], ["O", 0.1787, 0.8624, 0.9658], ["O", 0.9169, 0.3076, 0.7658], ["O", 0.6108, 0.0602, 0.6916], ["O", 0.3298, 0.3389, 0.6637], ["O", 0.7065, 0.4656, 0.8567], ["O", 0.3999, 0.2164, 0.8747], ["Ge", 0.424, 0.9924, 0.693], ["O", 0.1806, 0.0712, 0.919], ["O", 0.974, 0.4864, 0.8565], ["O", 0.8208, 0.1617, 0.9658], ["O", 0.699, 0.2312, 0.8757], ["O", 0.131, 0.0434, 0.6665], ["O", 0.4977, 0.9754, 0.6164], ["O", 0.4144, 0.1153, 0.6703], ["O", 0.5487, 0.4252, 0.7009], ["O", 0.3495, 0.173, 0.9671], ["Ge", 0.6805, 0.5208, 0.7272], ["O", 0.8239, 0.6467, 0.9648], ["Ge", 0.5568, 0.7429, 0.7459], ["O", 0.118, 0.5432, 0.7996], ["O", 0.2573, 0.512, 0.854], ["O", 0.2575, 0.2485, 0.7213], ["O", 0.1653, 0.3284, 0.9671], ["Ge", 0.835, 0.3505, 0.6313], ["Ge", 0.5199, 0.8327, 0.6287], ["O", 0.3583, 0.5526, 0.7075], ["Ge", 0.3113, 0.8545, 0.7508], ["O", 0.5401, 0.2439, 0.9199], ["Ge", 0.5102, 0.8742, 0.8956], ["O", 0.5772, 0.5861, 0.7461], ["O", 0.7052, 0.3994, 0.7475], ["Ge", 0.6901, 0.6165, 0.8513], ["O", 0.8322, 0.1918, 0.6176], ["Ge", 0.9415, 0.5645, 0.6836], ["O", 0.1473, 0.9874, 0.8516], ["O", 0.6291, 0.1662, 0.7812], ["O", 0.2608, 0.3866, 0.9166], ["Ge", 0.1238, 0.1984, 0.9116], ["O", 0.8519, 0.7675, 0.8635], ["O", 0.6643, 0.3333, 0.9684], ["Ge", 0.9875, 0.8538, 0.8376], ["Ge", 0.3178, 0.4664, 0.6346], ["Ge", 0.0278, 0.8699, 0.7481], ["O", 0.3981, 0.6876, 0.9064], ["Ge", 0.9603, 0.9566, 0.6824], ["O", 0.6498, 0.8302, 0.7772], ["Ge", 0.9186, 0.597, 0.9405], ["O", 0.6958, 0.8605, 0.9631], ["O", 0.9909, 0.4911, 0.6151], ["O", 0.0981, 0.2096, 0.8751], ["O", 0.388, 0.7418, 0.7466], ["O", 0.8631, 0.8075, 0.6615], ["Ge", 0.7697, 0.7813, 0.7921], ["O", 0.4788, 0.501, 0.6173], ["Ge", 0.3067, 0.1471, 0.8434], ["Ge", 0.2515, 0.6166, 0.6897], ["O", 0.4364, 0.1289, 0.8247], ["O", 0.4749, 0.4892, 0.9646], ["Ge", 0.3144, 0.4735, 0.9499], ["O", 0.9092, 0.9172, 0.8125], ["O", 0.3634, 0.6724, 0.6149], ["O", 0.9932, 0.9342, 0.7173], ["O", 0.6697, 0.8385, 0.6136], ["O", 0.6634, 0.8416, 0.7175], ["Ge", 0.0659, 0.3642, 0.7885], ["O", 0.0067, 0.7654, 0.9222], ["O", 0.9402, 0.1042, 0.9206], ["O", 0.383, 0.008, 0.7282], ["O", 0.8195, 0.4494, 0.8039], ["O", 0.0346, 0.7044, 0.6603], ["O", 0.6608, 0.9869, 0.9154], ["O", 0.8622, 0.0495, 0.6817], ["O", 0.6771, 0.3355, 0.6159], ["Ge", 0.452, 0.1209, 0.7883], ["O", 0.1206, 0.0339, 0.7674], ["Ge", 0.0919, 0.9251, 0.9426], ["O", 0.4232, 0.9742, 0.8905], ["Ge", 0.9796, 0.7982, 0.6341], ["O", 0.8625, 0.7469, 0.7644], ["O", 0.2344, 0.5275, 0.6578], ["Ge", 0.4165, 0.6261, 0.8719], ["O", 0.3208, 0.6319, 0.9638], ["O", 0.5029, 0.0244, 0.9653], ["O", 0.6666, 0.6338, 0.8149], ["O", 0.5513, 0.8095, 0.6638], ["O", 0.3216, 0.8044, 0.6869], ["Ge", 0.677, 0.9422, 0.6876], ["Ge", 0.1641, 0.3255, 0.8464], ["O", 0.1492, 0.8386, 0.616], ["Ge", 0.2417, 0.2146, 0.7583], ["O", 0.5238, 0.8111, 0.8611], ["Ge", 0.5192, 0.1631, 0.8873], ["O", 0.8483, 0.4747, 0.9124], ["O", 0.123, 0.7743, 0.7456], ["O", 0.4064, 0.2414, 0.7717], ["O", 0.1722, 0.3386, 0.6151], ["O", 0.8437, 0.6102, 0.7082], ["O", 0.023, 0.2781, 0.822], ["O", 0.996, 0.5221, 0.9635], ["O", 0.2787, 0.2792, 0.8279], ["Ge", 0.7869, 0.0214, 0.9423], ["O", 0.028, 0.7311, 0.8209], ["Ge", 0.7734, 0.3387, 0.7741], ["Ge", 0.5104, 0.1859, 0.9537], ["O", 0.9916, 0.9635, 0.6159], ["O", 0.8395, 0.6579, 0.6142], ["O", 0.9981, 0.9832, 0.9656]]}, "definitions": "The barrier for holes is the channel's valence edge less the insulator's, and that for electrons is the insulator's conduction edge less the channel's. By our own rule, the glass's valence edge passes over one filled level for every 20 anions, which in oxides usually puts it 0.2 to 0.7 eV under the highest, and with nitrogen can put it further. Its conduction edge passes over up to as many empty levels that are spread over fewer than ten atoms.", "run_times": ["r²SCAN and HSE06 on the channel's crystal (8 atoms): 8 s on 16 vCPUs (Intel Xeon).", "melt, quench and vibrations of the glass with PET-MAD, 6 runs (114 atoms): 2,234 to 2,953 s each on 4 vCPUs (AMD EPYC).", "r²SCAN relaxation of the glass in the DFT code, 6 runs (114 atoms): 148 to 634 s each on 16 vCPUs (AMD EPYC, Intel Xeon).", "levels of the glass in the DFT code, once with HSE06 and twice with dielectric-dependent PBE0, 6 runs (114 atoms): 408 to 4,064 s each on 16 vCPUs (AMD EPYC, Intel Xeon).", "melt and quench of the insulator on the channel with PET-MAD, 10 runs (285 atoms): 1,454 to 3,726 s each on 16 vCPUs (AMD EPYC).", "r²SCAN relaxation of the stack in the DFT code, 10 runs (381 atoms): 184 to 346 s each on 16 vCPUs (AMD EPYC)."]}